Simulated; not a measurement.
{"formula": "Ba4ScPu3O12", "space_group": "Im-3m", "property": "magnetic ground state among collinear orders", "method": {"name": "r²SCAN", "program": "dft", "known_error": "On compounds of Ce, Yb and the actinides in our tests, it told rightly whether a magnet has a net moment or is an antiferromagnet in 29 of 41, and gave moments to 30 of 43 that have no magnetic order."}, "notes": ["The moments are spins alone, and a site's is that within a sphere whose radius is about 0.4 of its atom's shortest bond.", "A label such as O1 counts that element's sites, in the structure's order.", "The values with spin–orbit coupling rest on a further run, with no atom moved and the spins started along c. All the others leave it out. A small change in an actinide's spin doesn't show that the coupling matters little.", "The polarisation is averaged over about 0.1 eV.", "A partly filled 5f shell has several states in r²SCAN, and a calculation can end in one that is up to 0.1 eV per atom above the lowest, with another gap and another ranking of the magnetic orders.", "The moments on plutonium are the spins alone, without the orbital moment, which opposes the spin and is usually as large or larger. The real moments on plutonium, and their order, may be quite different, or they may vanish.", "r²SCAN can give a metal moments that are too large, or that the real one lacks, and can choose the wrong order."], "caution": "Some of these results are doubtful; see the notes after them.", "structure": {"cell": {"a": 8.642}, "sites": [["Ba", "8c", 0.25, 0.25, 0.25], ["Sc", "2a", 0, 0, 0], ["Pu", "6b", 0, 0.5, 0.5], ["O", "12d", 0.25, 0, 0.5], ["O", "12e", 0.2483, 0, 0]], "relaxed_in": "r²SCAN", "starting_structure": "a calculated one from the Alexandria database"}, "values": {"magnetic_order": "ferromagnetic", "kind_of_order_is_decided_in_this_method": false, "net_moment_μB_per_formula_unit": 11.0, "magnetisation_T": 0.4, "site_moments_μB": {"Pu": 3.29, "O1": -0.06, "O2": -0.05}, "spin_polarisation_at_fermi_level_percent": 100, "whole_band_gap_of_the_insulating_spin_eV": 4.02, "with_spin_orbit": {"sizes_of_spin_moments_μB": {"Pu": 3.1}, "net_spin_moment_μB_per_formula_unit": 10.52}, "without_it_on_the_same_k_points": {"sizes_of_spin_moments_μB": {"Pu": 3.29}, "net_spin_moment_μB_per_formula_unit": 11.0}, "list_of_orders_from_another_structure_or_filling": [{"order": "parallel spins", "energy_meV_per_magnetic_atom": 0}, {"order": "spins opposed in all of the Pu–Pu pairs at 4.32 Å", "energy_meV_per_magnetic_atom": 2.0}, {"order": "spins opposed in 2/3 of the Pu–Pu pairs at 4.32 Å", "energy_meV_per_magnetic_atom": 11.9}, {"order": "spins opposed in 1/3 of the Pu–Pu pairs at 4.32 Å", "energy_meV_per_magnetic_atom": 23}]}, "ground_state": {"method": "r²SCAN", "program": "dft", "energy_above_hull_meV_per_atom": 37}, "notes_on_the_results": {"notes": ["By their coarse meshes of k-points, the list's energies can be several meV off.", "The runs in the list of orders had another structure, spin state or filling of the orbitals than the ground state, so their energies don't measure the coupling of its spins.", "The magnetic order is undecided, since the lowest states are too close to rank with confidence. One of them has opposed spins and no net moment, and the values are for another. The pairs that O bridges at over 140° are Pu–O–Pu at 4.32 Å (180°).", "This is the lowest state found from 16 collinear starts. The list's distances and energies, per Pu, are from rougher runs with fewer k-points, on one structure close to the final one. With the two compared states relaxed and with the full k-points, the best other state lies 0.6 meV per Pu higher.", "Parallel spins gain 75 meV per Pu on leaving the crystal's symmetry, under which the electrons share a degenerate level's orbitals equally. That comes from filling some of those orbitals rather than others, together with the distortion, and mostly from the filling if the atoms hardly move.", "Spin–orbit coupling, which the search of orders leaves out, splits an f shell's levels by itself, so the real crystal may gain nothing by distorting.", "A distortion to a lower symmetry strains the crystal by up to 0.2% and shifts atoms by up to 0.01 Å, which is averaged out in the structure that is given.", "The ground state's Fermi level lies about 0.2 eV below a gap of about 0.5 eV, with 1 hole between them for every 20 atoms. It is a half-metal, with its gap in the minority spin. r²SCAN puts the filled 5f levels of plutonium too high and the empty ones too low, which can close a gap, and then makes its magnetic order and spin polarisation unreliable. Such salts are usually insulators, so the real crystal may well have a gap.", "Spin–orbit coupling takes the ground state's density of states at the Fermi level from 0.17 to 0.22 per eV per atom."]}}